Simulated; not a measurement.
{"formula": "Nb2PdSe4S2", "space_group": "C2/m", "property": "electric field gradients and quadrupole couplings", "method": {"name": "r²SCAN+rVV10", "program": "dft", "known_error": "In our tests on 74 crystals, 83 quadrupole couplings of various elements lay typically 10% from the measured ones, and within 25% four times in five, though small ones can be far off."}, "notes": ["The gradients are for atoms at rest. Vzz is the tensor's principal value of largest size. A coupling is the size of eQVzz/h, for the isotope's tabulated quadrupole moment Q (Stone, IAEA, INDC(NDS)-0833, 2021). A site's number counts its element's sites in the structure's order."], "caution": "Some of these results are doubtful; see the notes after them.", "values": {"sites": {"Pd": {"Vzz_1e21_V_per_m2": null}, "Nb": {"Vzz_1e21_V_per_m2": 5.01, "asymmetry": 0.67, "Vzz_axis": "at 84° to its shortest bond (to S)", "isotope": "93Nb", "quadrupole_coupling_size_MHz": 38.8, "highest_NQR_line_MHz": 6.22}, "Se1": {"Vzz_1e21_V_per_m2": -13.7, "asymmetry": 0.83}, "Se2": {"Vzz_1e21_V_per_m2": -4.27, "asymmetry": 0.07}, "S": {"Vzz_1e21_V_per_m2": 6.04, "asymmetry": 0.04, "isotope": "33S", "quadrupole_coupling_size_MHz": 10.1, "highest_NQR_line_MHz": 5.07}}}, "structure": {"cell": {"a": 12.382, "b": 3.337, "c": 10.162, "beta": 114.88}, "sites": [["Pd", "2a", 0, 0, 0], ["Nb", "4i", 0.3241, 0, 0.7156], ["Se", "4i", 0.0015, 0, 0.2427], ["Se", "4i", 0.3402, 0, 0.4549], ["S", "4i", 0.2069, 0, 0.1236]], "relaxed_in": "r²SCAN+rVV10", "starting_structure": "a calculated one from the Open Quantum Materials Database"}, "ground_state": {"method": "r²SCAN+rVV10", "program": "dft", "energy_above_hull_meV_per_atom": 4, "magnetic_order": "none"}, "notes_on_the_results": {"notes": ["In 10²¹ V/m², Vzz comes out as +2.7 (asymmetry 0.67) at Pd. That isn't given as a value, since it's what is left of large parts that cancel, on which our codes have disagreed.", "By Löwdin's projections, Nb's d orbitals hold 3.98 electrons, and dxy + dx²−y² − (dxz + dyz)/2 − dz² is +0.03, with z along the axis of Vzz. These counts move charge from anions to cations, so they compare only between sites with like neighbours, and to about 0.03 electron. A positive imbalance makes Vzz more positive, but uneven p orbitals, which aren't counted, often outweigh it.", "At Se1, Se2 and S, a coarser mesh of k-points may change the gradient by up to a quarter, or by 0.04 × 10²¹ V/m² where it is small.", "Where the asymmetry is near 1, Vzz's sign and axis say little."]}, "run_times": {"this_property": ["r²SCAN+rVV10 single point with electric field gradients, 2 runs (9 atoms): 20 s (1,152 k-points) and 39 s (2,304 k-points) on 16 vCPUs (AMD EPYC).", "r²SCAN+rVV10 single point (9 atoms, 480 k-points): 15 s on 16 vCPUs (AMD EPYC).", "Together these used 20 vCPU-minutes."]}}